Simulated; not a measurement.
{"formula": "Ag2Nb4O11", "space_group": "Cc", "property": "phonon spectrum", "method": {"name": "harmonic phonons by finite displacements in r²SCAN", "program": "The DFT code for the forces and phonopy 4.13 for the interpolation, with our own scripts for the force constants and sums", "known_error": "In our tests of r²SCAN on insulators without moments, the highest optical frequency at Γ, without any longitudinal shift, was typically 1.3% from the measured one (91 crystals) and the entropy at 298 K 1.2% (62), with nine in ten within about 6 and 4%, but one soft polar mode was 30% too low."}, "notes": ["The force constants are from frozen waves at 6 distinct wavevectors, on a superlattice that is at least 12 Å across.", "The LO–TO splitting is from Born charges and ε∞ found by perturbation theory with r²SCAN.", "The optical frequencies at Γ are without the shift of the longitudinal modes.", "The sums over the modes are given whether or not the crystal survives to each temperature, and leave out anharmonicity and thermal expansion.", "An instability between the calculated wavevectors could be missed, as could a weak one to a uniform strain.", "The Debye temperature is that of a Debye spectrum with the same mean frequency, and can lie far from the usual one, which rests on the sound waves.", "The dispersion's lines are in the reciprocal axes of the conventional cell, and run from Γ up to the wave that doubles the primitive cell. A point with * is interpolated, which is least sure for the lowest branches, and can make a real mode imaginary. At ζ = 0 the longitudinal modes have their shift for that direction. Only the lowest and the highest modes are listed, and … stands for the rest.", "Wavevectors q are in the reciprocal axes of the conventional cell.", "The remaining notes are on the crystal's structure and ground state.", "r²SCAN puts Cu's and Ag's filled d levels too high, so such a compound's gap is typically 0.8 to 1.5 eV too narrow, and can close."], "structure": {"cell": {"a": 11.048, "b": 6.106, "c": 12.822, "beta": 105.65}, "sites": [["Ag", "4a", 0, 0.2367, 0], ["Ag", "4a", 0.1588, 0.261, 0.4807], ["Nb", "4a", 0.0746, 0.3765, 0.7466], ["Nb", "4a", 0.2464, 0.0732, 0.2343], ["Nb", "4a", 0.3349, 0.2384, 0.9938], ["Nb", "4a", 0.3915, 0.4244, 0.7357], ["O", "4a", -0.0094, 0.3656, 0.5728], ["O", "4a", 0.0692, 0.019, 0.7362], ["O", "4a", 0.1474, 0.3645, 0.8943], ["O", "4a", 0.1831, 0.3617, 0.231], ["O", "4a", 0.2315, 0.087, 0.0744], ["O", "4a", 0.2259, 0.2558, 0.7044], ["O", "4a", 0.3022, 0.0071, 0.3871], ["O", "4a", 0.3385, 0.4896, 0.5774], ["O", "4a", 0.4087, 0.2452, 0.2587], ["O", "4a", 0.3999, 0.4142, 0.8885], ["O", "4a", 0.4534, 0.1353, 0.7358]], "relaxed_in": "r²SCAN", "starting_structure": "a measured one from the Crystallography Open Database"}, "values": {"has_imaginary_modes": false, "highest_frequency_cm-1": 885, "optical_frequencies_at_gamma_cm-1": [31, 44, 45, 53, 55, 55, 58, 59, 64, 66, 68, 71, 75, 78, 82, 84, 134, 135, 144, 149, 152, 162, 164, 170, 170, 171, 178, 184, 184, 186, 191, 193, 196, 202, 206, 216, 231, 235, 243, 250, 263, 265, 270, 278, 279, 285, 293, 293, 304, 305, 306, 312, 324, 330, 331, 337, 338, 342, 348, 349, 360, 361, 372, 377, 384, 396, 405, 407, 428, 434, 438, 454, 473, 477, 478, 483, 492, 493, 508, 511, 566, 568, 589, 596, 604, 605, 626, 631, 648, 651, 653, 672, 786, 850, 850, 852, 853, 858, 866], "highest_longitudinal_frequency_at_gamma_cm-1": 885, "frequencies_at_zone_boundary_cm-1": {"q = (0, 0, 1/2)": [31, 31, 38, 38, 48, 48, 54, 54, 58, 58, 64, 64, 72, 72, 77, 77, 103, 103, 123, 123, 131, 131, 149, 149, 164, 164, 170, 170, 174, 174, 183, 183, 190, 190, 199, 199, 216, 216, 235, 235, 246, 246, 256, 256, 269, 269, 277, 277, 285, 285, 295, 295, 301, 301, 325, 325, 333, 333, 337, 337, 353, 353, 364, 364, 374, 374, 384, 384, 400, 400, 429, 429, 443, 443, 475, 475, 481, 481, 491, 491, 508, 508, 562, 562, 577, 577, 601, 601, 629, 629, 650, 650, 663, 663, 785, 785, 850, 850, 853, 853, 864, 864], "q = (1/2, 1/2, 1/2)": [33, 39, 43, 49, 52, 54, 55, 59, 60, 63, 66, 69, 75, 78, 86, 92, 106, 108, 115, 118, 130, 141, 146, 153, 157, 162, 167, 170, 176, 178, 181, 188, 193, 196, 202, 207, 211, 219, 222, 225, 234, 238, 241, 248, 257, 264, 268, 272, 278, 281, 285, 291, 294, 302, 308, 309, 321, 329, 339, 340, 348, 352, 353, 357, 367, 376, 393, 398, 405, 412, 425, 442, 448, 453, 455, 468, 481, 486, 496, 506, 531, 556, 561, 576, 584, 608, 617, 618, 624, 628, 649, 654, 688, 690, 768, 778, 804, 818, 827, 847, 879, 881], "q = (1, 0, 0)": [34, 42, 45, 46, 53, 54, 55, 56, 63, 64, 65, 70, 70, 72, 75, 78, 80, 87, 119, 137, 139, 141, 144, 149, 156, 156, 161, 162, 170, 173, 178, 184, 193, 193, 200, 203, 216, 223, 226, 234, 234, 239, 247, 248, 254, 254, 270, 278, 286, 293, 294, 299, 299, 310, 316, 317, 320, 329, 334, 348, 352, 364, 365, 374, 376, 377, 387, 393, 399, 414, 416, 439, 449, 450, 463, 465, 472, 479, 480, 494, 503, 511, 570, 573, 579, 595, 612, 613, 633, 644, 664, 664, 678, 682, 773, 792, 807, 819, 846, 848, 861, 862], "q = (1/2, 1/2, 0)": [42, 44, 50, 52, 54, 54, 59, 61, 63, 66, 71, 71, 90, 96, 102, 103, 106, 116, 119, 123, 125, 131, 142, 145, 151, 161, 172, 173, 178, 182, 184, 187, 190, 202, 206, 208, 212, 218, 221, 225, 226, 234, 239, 249, 253, 260, 265, 273, 280, 281, 289, 291, 297, 301, 309, 312, 320, 325, 328, 341, 343, 351, 357, 363, 372, 376, 386, 400, 403, 415, 423, 436, 447, 451, 462, 468, 482, 490, 497, 509, 528, 548, 560, 580, 591, 604, 616, 618, 623, 634, 645, 653, 688, 689, 766, 782, 803, 813, 834, 844, 879, 882], "q = (1, 0, 1/2)": [44, 44, 52, 52, 55, 55, 59, 59, 61, 61, 70, 70, 75, 75, 92, 92, 113, 113, 122, 122, 124, 124, 145, 145, 158, 158, 169, 169, 175, 175, 186, 186, 190, 190, 199, 199, 220, 220, 226, 226, 235, 235, 247, 247, 257, 257, 271, 271, 285, 285, 296, 296, 310, 310, 314, 314, 322, 322, 343, 343, 358, 358, 369, 369, 377, 377, 395, 395, 405, 405, 436, 436, 448, 448, 464, 464, 477, 477, 491, 491, 498, 498, 572, 572, 592, 592, 612, 612, 628, 628, 666, 666, 680, 680, 780, 780, 814, 814, 846, 846, 863, 863]}, "dispersion_cm-1": {"(ζ, 0, 0)": {"ζ = 0": [0, 0, 0, 30, 44, 47, 54, 55, 55, 58, 60, 64, 67, 68, 71, 75, 78, "…", 851, 853, 857, 859, 866], "ζ = 1/2*": [28, 32, 43, 47, 50, 52, 56, 59, 60, 62, 65, 67, 70, 74, 78, "…", 834, 851, 854, 861, 864], "ζ = 1": [34, 42, 45, 46, 53, 54, 55, 56, 63, 64, 65, 70, 70, 72, 75, "…", 819, 846, 848, 861, 862]}, "(0, ζ, 0)": {"ζ = 0": [0, 0, 0, 40, 45, 52, 53, 55, 58, 59, 61, 66, 66, 71, 75, 77, 78, 84, "…", 851, 852, 858, 863, 885], "ζ = 1/2*": [39, 43, 46, 50, 53, 54, 58, 59, 61, 64, 65, 68, 71, 76, 88, "…", 816, 835, 853, 872, 880], "ζ = 1": [34, 42, 45, 46, 53, 54, 55, 56, 63, 64, 65, 70, 70, 72, 75, "…", 819, 846, 848, 861, 862]}, "(0, 0, ζ)": {"ζ = 0": [0, 0, 0, 30, 44, 46, 53, 55, 56, 58, 63, 64, 66, 68, 72, 75, 80, "…", 851, 853, 854, 863, 866], "ζ = 1/4*": [17, 20, 37, 39, 46, 47, 52, 54, 55, 59, 63, 64, 69, 73, 74, "…", 851, 853, 854, 863, 865], "ζ = 1/2": [31, 31, 38, 38, 48, 48, 54, 54, 58, 58, 64, 64, 72, 72, 77, 77, 103, 103, 123, 123, 131, 131, 149, 149, 164, 164, 170, 170, 174, 174, "…", 663, 663, 785, 785, 851, 851, 853, 853, 864, 864]}}, "density_of_states": {"bin_width_cm-1": 50, "percent_of_modes": [4, 13, 7, 11, 9, 9, 8, 7, 5, 7, 2, 4, 5, 3, 0, 2, 3, 3]}, "mean_frequency_cm-1": 337, "mean_frequency_by_element_cm-1": {"Ag": 64, "Nb": 239, "O": 422}, "debye_temperature_of_the_mean_frequency_K": 646, "widest_gap_cm-1": 35, "branch_groups": [{"branches": 94, "range_cm-1": [0, 707], "kinetic_energy_percent": {"O": 62, "Nb": 25, "Ag": 13}}, {"branches": 8, "range_cm-1": [742, 885], "kinetic_energy_percent": {"O": 95}}], "zero_point_energy_meV_per_atom": 62.6, "vibrational_free_energy_meV_per_atom": {"50 K": 62, "100 K": 60, "200 K": 47, "298 K": 27, "600 K": -71, "1000 K": -256}, "vibrational_entropy_J_per_K_mol_atoms": {"50 K": 2.8, "100 K": 7.3, "200 K": 16.0, "298 K": 23.1, "600 K": 38.2, "1000 K": 50.4}, "isochoric_heat_capacity_J_per_K_mol_atoms": {"50 K": 4.4, "100 K": 9.3, "200 K": 15.9, "298 K": 19.5, "600 K": 23.2, "1000 K": 24.3}, "isochoric_specific_heat_at_298_K_J_per_g_K": 0.433, "mean_on_site_force_constant_N_per_m": {"Ag": 32, "Nb": 439, "O": 211}, "rms_displacement_along_one_axis_at_298_K_Å": {"Ag": 0.147, "Nb": 0.077, "O": 0.093}, "rms_displacement_along_one_axis_at_0_K_Å": {"Ag": 0.052, "Nb": 0.035, "O": 0.059}, "rms_displacement_by_axis_at_298_K_Å": {"Ag": {"a": 0.153, "b": 0.139, "c": 0.146}, "Nb": {"a": 0.079, "b": 0.071, "c": 0.081}, "O": {"a": 0.097, "b": 0.088, "c": 0.094}}}, "ground_state": {"method": "r²SCAN", "program": "dft", "energy_above_hull_meV_per_atom": 4, "magnetic_order": "none"}, "notes_on_the_results": {"notes": ["The zone's boundary is listed only where a wave doubles the cell. The softest mode there has 52% of its kinetic energy on Ag, 34% on Nb and 14% on O, and moves the atoms mostly along a. Ag moves furthest."]}, "run_times": {"this_property": ["r²SCAN single point, 460 runs: from 15 s (34 atoms, 64 k-points) to 2.7 min (68 atoms, 32 k-points) on 16 vCPUs, summing to 7.0 h.", "r²SCAN DFPT permittivity and Born charges with their ground state (34 atoms, 48 k-points, further k-points of its own for the field's response): 84 s on 16 vCPUs (Intel Xeon).", "phonopy, phonon spectrum and thermal properties from given force constants (34 atoms): 19 s on 4 vCPUs (AMD EPYC).", "phonopy, phonon density of states from given force constants (34 atoms): 7 s on 4 vCPUs (AMD EPYC).", "phonopy, phonon dispersion from given force constants (34 atoms): 2 s on 4 vCPUs (AMD EPYC).", "Together these used 113 vCPU-hours."]}}